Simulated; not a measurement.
{"formula": "NpI2Br", "space_group": "C2/m", "property": "pair of antisites", "of": {"defect": "Br and I on each other's sites", "charge": 0}, "method": {"name": "r²SCAN+rVV10 supercell, relaxed in a fixed cell", "program": "dft", "known_error": "It wasn't checked against measurement; in our tests larger cells changed it by up to 0.52 eV, and may change it by more where the two atoms aren't neighbours or leave their sites."}, "notes": ["Only the neutral defect was calculated, though in a crystal with a gap a charged one may cost less.", "The values leave out spin–orbit coupling.", "The remaining notes are on the crystal's structure and ground state.", "A partly filled 5f shell has several states in r²SCAN, and a calculation can end in one that is up to 0.1 eV per atom above the lowest, with another gap and another ranking of the magnetic orders.", "The ground state's moments on neptunium are the spins alone, without the orbital moments that spin–orbit coupling brings. The real moments on neptunium, and their order, may be quite different, or they may vanish.", "r²SCAN puts the filled 5f levels of neptunium too high and the empty ones too low, so the real gap may be much wider than r²SCAN's, as it was by 1.5 to 2 eV in our tests of three dioxides.", "With spin–orbit coupling a gap in r²SCAN+rVV10 is usually too narrow, so it needn't be nearer the real one than the gap without.", "r²SCAN+rVV10 can choose the wrong magnetic order, or give one to a crystal that really has none."], "caution": "The crystal's structure or ground state is in some doubt; see the notes after the results.", "structure": {"cell": {"a": 7.254, "b": 12.9, "c": 4.515, "beta": 127.38}, "sites": [["Np", "2a", 0, 0, 0], ["I", "4h", 0, 0.1664, 0.5], ["Br", "2d", 0, 0.5, 0.5]], "relaxed_in": "r²SCAN+rVV10", "starting_structure": "a calculated one from the Alexandria database"}, "values": {"energy_to_exchange_two_nearby_atoms_eV": null}, "ground_state": {"method": "r²SCAN+rVV10", "program": "dft", "energy_above_hull_meV_per_atom": 63, "magnetic_order": "ferromagnetic", "kind_of_order_is_decided_in_this_method": false}, "notes_on_the_results": {"notes": ["Its energy isn't settled. Its run on the final, finer k-points didn't finish, which leaves only its energy on the relaxation's. In a supercell of 60 atoms that repeats every 13.7 Å, the calculation gave 0.08 eV for the exchange of Br–I (4.27 Å). A lone swap's energy in this crystal may be very different, so nothing here counts as a value. A learned potential (PET-OMat) gave DFT its first guess.", "The remaining notes are on the crystal's structure and ground state.", "The crystal's relaxation began in space group P-1 with 4 atoms in the primitive cell, and ended within 0.03 Å of the higher symmetry of space group C2/m.", "The magnetic order is undecided, since the lowest states are too close to rank with confidence.", "The gap depends on the order: in r²SCAN+rVV10 and on the same k-points, another state, with opposed spins and no net moment, has a gap that is 0.11 eV wider."]}, "run_times": {"this_property": ["The learned potential PET-OMat, relaxations of a supercell with an antisite pair (60 atoms, 3 defect positions): 24 s on 16 vCPUs (AMD EPYC).", "r²SCAN+rVV10 relaxation in a fixed cell, with its SCF unconverged, 4 runs (60 atoms, 4 k-points, spin-polarised): from 29 min to 63 min on 16 vCPUs, summing to 3.2 h.", "r²SCAN+rVV10 relaxation in a fixed cell, 4 runs (60 atoms, 4 k-points, spin-polarised): from 2.9 h (5 steps) to 4.3 h (6 steps) on 32 vCPUs (Intel Xeon), summing to 15 h.", "r²SCAN+rVV10 single point, 2 runs (4 atoms, spin-polarised): 7.5 min (60 k-points) and 10 min (120 k-points) on 4 vCPUs (Intel Xeon).", "r²SCAN+rVV10 single point (60 atoms, 4 k-points, spin-polarised): 91 min on 32 vCPUs (Intel Xeon).", "r²SCAN+rVV10 single point, with its SCF unconverged, 5 runs (60 atoms, spin-polarised): from 21 min (4 k-points) to 3.1 h (8 k-points) on 16 vCPUs, summing to 7.6 h.", "r²SCAN+rVV10 single point, out of memory, 2 runs (60 atoms, 8 k-points, spin-polarised): 2 to 3 s each on 32 vCPUs (Intel Xeon).", "Together these used 692 vCPU-hours.", "Its runs, timed or not, include those on the perfect crystal."]}}